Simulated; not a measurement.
{"formula": "CsCdMoF6", "space_group": "Imma", "property": "magnetic ordering temperature, exchange couplings and magnons", "method": {"name": "r²SCAN+U (U = 2.7 eV on Mo) fit to collinear orders' energies, with a classical Monte Carlo", "program": "The DFT code and UppASD 6.0.2", "known_error": "On oxides and fluorides with a U it was mostly too low, and came within a quarter of the measured ordering temperature for 7 of 9 in our first test but only 1 of 11 in a second, where it gave 0.1 to 2 times the measured one, and it was far too high for a ferromagnetic iodide."}, "notes": ["These values belong to the calculated collinear order, which may well not be the real one, and another order would have others.", "The couplings are from the energies of collinear orders, with the relaxed crystal held. 14 runs were made, in cells of up to 36 atoms. The k-meshes have 15 to 27 points.", "The model leaves out anisotropy, which can hold a collinear order against a small gain.", "The Curie–Weiss temperature is much rougher than an ordering temperature, and can have the wrong sign where couplings compete.", "A coupling's neighbours are the number of such pairs that an atom of its first site has, on average.", "With the same couplings, quantum spins S would have mean-field and Curie–Weiss temperatures (S + 1)/S times as large as these classical ones.", "With a U the couplings and magnons may still be too strong. Classical spins order too low, which can hide that in the temperature.", "The remaining notes are on the crystal's structure and ground state.", "The gap in r²SCAN+U may be too narrow, but a U on Mo or W can also open a gap in a crystal that is really a metal.", "r²SCAN+U can choose the wrong magnetic order, or give one to a crystal that really has none."], "caution": "Some of these results are doubtful; see the notes after them.", "structure": {"cell": {"a": 7.802, "b": 7.828, "c": 11.139}, "sites": [["Cs", "4e", 0, 0.25, 0.6156], ["Cd", "4c", 0.25, 0.25, 0.25], ["Mo", "4a", 0, 0, 0], ["F", "4e", 0, 0.25, 0.3366], ["F", "4e", 0, 0.25, 0.9381], ["F", "16j", 0.1918, 0.0355, 0.1234]], "relaxed_in": "r²SCAN+U (U = 2.7 eV on Mo)", "starting_structure": "a calculated one from the Alexandria database"}, "values": {"neel_temperature_K": null, "mean_field_temperature_K": null, "curie_weiss_temperature_K": -3.1, "model_keeps_the_order": false, "magnon_bandwidth_meV": null, "mean_spins_with_what_they_induce_μB": {"Mo": 3.0}, "chief_couplings": [{"pair": "Mo–Mo", "distance_Å": 3.91, "neighbours": 2, "spins": "opposed", "J_meV": -0.46}, {"pair": "Mo–Mo", "distance_Å": 6.8, "neighbours": 4, "spins": "opposed", "J_meV": 0.01}, {"pair": "Mo–Mo", "distance_Å": 7.83, "neighbours": 2, "spins": "parallel", "J_meV": 0.03}]}, "ground_state": {"method": "r²SCAN+U", "program": "dft", "energy_above_hull_meV_per_atom": 18, "magnetic_order": "antiferromagnetic"}, "notes_on_the_results": {"notes": ["They are fitted to E = −Σ J e·e over pairs of unit vectors, so a positive J favours parallel spins. There are 6 couplings, out to 7.8 Å, which take in those of longer bonds. Of the couplings, 3 are too small to tell from none, and taken as none. The fit misses the energies by 0.00 meV per spin, where those energies span 0.97 meV per spin. One of the orders lies 0.06 meV per spin below the calculated order.", "All of one atom's couplings add up to: Mo +0.91 meV. In such a sum each counts as positive where it favours this order. In the model, parallel spins lie 0.86 meV per spin above this order, with the structure held.", "Cooled in UppASD, the model ends in another collinear order, 0.06 meV per spin below this order. That gain is 11.0% of the cooled state's energy. In that state the Mo–Mo pairs at 6.80 Å that are opposed in this order have a mean cosine of +1.00.", "In a classical Monte Carlo (UppASD) the cooled state orders at 1.3 K, against 4.0 K in mean field. Since that state isn't the collinear order that was calculated, neither of its temperatures is given as a value."]}, "run_times": {"this_property": ["r²SCAN+U single point, 2 runs (18 atoms, 3×3×3 k-mesh, spin-polarised): 25 to 29 s each on 4 vCPUs (Intel Xeon).", "r²SCAN+U single point, 12 runs (36 atoms, spin-polarised): from 12 s to 27 s (both of those: 15 k-points) on 16 vCPUs (Intel Xeon), summing to 3.7 min.", "UppASD, classical Heisenberg Monte Carlo temperature scan with the model's ground state (2 spins and 8 couplings per cell, supercells of some thousands of spins): 23 s on 16 vCPUs (AMD EPYC).", "Together these used 69 vCPU-minutes."]}}